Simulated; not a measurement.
{"formula": "FeScIn2O6", "space_group": "R3", "property": "magnetocrystalline anisotropy and orbital moments", "method": {"name": "r²SCAN with spin–orbit coupling, in the projected form, by second variation", "program": "dft", "known_error": "On insulators with first-row d³ or high-spin d⁵ ions in our tests, it missed the measured anisotropy by up to 0.35 meV per magnetic atom. On eight of those in the DFT code, second variation missed by up to 0.13 meV, which was half of that crystal's measured value, and gave the wrong sign for one with a tiny anisotropy. r²SCAN has no unique form for spins that can tilt. On 60 random magnets with small cells, in the DFT code but with older PAW data and coarser k-meshes, the spin–orbit part in its multicollinear form, which we trust less, differed from the projected form's by a median of 21%, and had the other sign for 6. In the projected form, second variation came within 10% of self-consistent runs for 56 of the 58 of those that had both."}, "notes": ["The anisotropy is for 0 K, and includes the dipolar energy. We haven't tested the orbital moments against measurements.", "An element's sites are numbered as they come in the structure.", "The remaining notes are on the crystal's structure and ground state.", "In our tests on oxides, the gap in r²SCAN with a U missed measured ones by 0.5 eV on average, and was about as often too wide as too narrow.", "r²SCAN+U can choose the wrong magnetic order, or give one to a crystal that really has none."], "caution": "Some of these results are doubtful; see the notes after them.", "structure": {"cell": {"a": 5.354, "c": 14.276}, "sites": [["Fe", "3a", 0, 0, 0], ["Sc", "3a", 0, 0, 0.4984], ["In", "3a", 0, 0, 0.2136], ["In", "3a", 0, 0, 0.7123], ["O", "9b", 0.0159, 0.3768, 0.2695], ["O", "9b", 0.0183, 0.7146, 0.1005]], "relaxed_in": "r²SCAN+U (U = 2.5 eV on Fe)", "starting_structure": "a calculated one from the Alexandria database"}, "values": {"anisotropy_constant_MJ_per_m3": 0.054, "anisotropy_energy_meV_per_magnetic_atom": 0.04, "easy_axis": "[0.01 1 0.01]", "hard_axis": "[1 0.46 0.43]", "direction_is_clear_of_the_known_error": false, "orbital_moments_μB": {"spins along [0.01 1 0.01]": {"Fe": 0.015}, "spins along [1 0.51 −0.24]": {"Fe": 0.015}}}, "ground_state": {"method": "r²SCAN+U", "program": "dft", "energy_above_hull_meV_per_atom": 55, "magnetic_order": "antiferromagnetic"}, "notes_on_the_results": {"notes": ["In the calculated order, spins are opposed in 2/3 of the Fe–Fe pairs at 5.35 Å and in 1/3 at 5.67 Å. The real crystal's pattern can be another.", "Spin–orbit coupling is added to the collinear state by second variation. In r²SCAN the spin moments within atomic spheres are Fe ±3.92, O1 ±0.13, O2 ±0.08 μB. This calculation leaves out the U, so its moments and gap differ from the ground state's. Without spin–orbit coupling, and on a rough k-mesh, the gap is about 2.1 eV.", "The easiest direction comes out as [0.01 1 0.01]. Spins along [1 0.51 −0.24] cost 0.0400 meV per magnetic atom more, and along [1 0.46 0.43], the hardest, 0.0712. The barrier between the first two is K = 0.054 MJ/m³. K is less than semilocal functionals usually miss by in an insulator, so which direction is easier isn't settled. The order has less symmetry than the crystal, and this is for the domain whose spins are reversed by the shortest step along [110] and kept by that along b.", "In meV per magnetic atom, the energy along [1 0.51 −0.24] less that along [0.01 1 0.01] is made of +0.0177 from spin–orbit coupling in second variation and +0.0222 from the dipolar fields between the atoms (without a sample's shape). Half the change in each element's spin–orbit energy is Fe +0.0112, Sc +0.0002, In +0.0084, O −0.0020. That splits what two elements cause together equally between them, and would add up to the first part if second order were exact.", "Orbital moments are means over a site's atoms, projected on orthogonalised (Löwdin) atomic orbitals, in second variation, and positive where parallel to the atom's spin.", "The dipolar part is summed over the spin density of the run without spin–orbit coupling. It leaves out each atom's field on itself, taking an atom to be all the points that lie nearest to it. With touching spheres as the atoms, it would be +0.0212 meV per magnetic atom, in place of +0.0222.", "In its projected form, r²SCAN sees the spin density only along the direction that is being tested, so a tilt of the spins away from that direction has no exchange field.", "The finest k-mesh has 384 points, with a smearing of 0.05 eV. The directions are compared by their free energies at that smearing. The PAW data and the cutoff, of 594 eV, are the defaults of the DFT code."]}, "run_times": {"this_property": ["r²SCAN single point (20 atoms, 48 k-points, spin-polarised): 33 s on 4 vCPUs (Intel Xeon).", "NumPy and SciPy, dipolar sum over the spin density: 12 s on 4 vCPUs (Intel Xeon).", "r²SCAN single point with force-theorem magnetic anisotropy, continued from the converged state (20 atoms, 48 k-points, 384-point k-mesh for the non-self-consistent bands, spin-polarised): 10 min on 4 vCPUs (Intel Xeon).", "Together these used 44 vCPU-minutes."]}}